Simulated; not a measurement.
{"formula": "SrVO3", "space_group": "Pm-3m", "property": "core-level binding energy in X-ray photoemission", "of": {"line": "Sr 3d5/2"}, "method": {"name": "r²SCAN+U (U = 1 eV on V) without the valence electrons' spin–orbit coupling, with a core electron lifted to the Fermi level on one atom in a supercell of 40 atoms, and the valence electrons relaxed (ΔSCF)", "program": "dft", "known_error": "We have set no line with a U against a measurement. Without one, r²SCAN's own energies in crystals with a gap were usually too high, by up to 1.3 eV for a 1s line and 3.8 for others."}, "notes": ["The spins were started in the crystal's ferromagnetic order.", "The energies are the calculation's own, with no measured line to set their scale. In the supercell, the DFT code's search for a lower state of the electrons was off. Satellites, vibrations and surfaces are left out.", "The remaining notes are on the crystal's structure and ground state.", "A real form can lie above another if it is made at high pressure or temperature. DFT can also misrank two forms, as r²SCAN puts rutile above anatase, and hcp Co above bcc.", "r²SCAN+U can choose the wrong magnetic order, or give one to a crystal that really has none.", "A U can give moments to a compound with one d electron that really has none, as it does the metal SrVO₃, and VO₂, whose ions really pair."], "caution": "Some of these results are doubtful; see the notes after them.", "values": {"binding_energy_from_the_fermi_level_eV": 133.04, "counted_from": "the Fermi level"}, "structure": {"cell": {"a": 3.844}, "sites": [["Sr", "1a", 0, 0, 0], ["V", "1b", 0.5, 0.5, 0.5], ["O", "3c", 0, 0.5, 0.5]], "relaxed_in": "r²SCAN+U (U = 1 eV on V)", "starting_structure": "a measured one from the Crystallography Open Database"}, "ground_state": {"method": "r²SCAN+U", "program": "dft", "energy_above_hull_meV_per_atom": 12, "magnetic_order": "ferromagnetic"}, "notes_on_the_results": {"notes": ["A magnetic oxide or halide that has no gap here may be a false metal, whose orbitals can rearrange throughout the supercell once the hole lowers the symmetry, and so make the hole too cheap. A cell of 20 atoms gives the same cost within 0.1 eV, which shows no sign of such a rearrangement. It doesn't tell whether the real crystal has a gap.", "The DFT code warns that with a hole the electrons may not have ended in the intended state or in the lowest, so that energy is less sure.", "The remaining notes are on the crystal's structure and ground state.", "The crystal lies 12 meV per atom above another structure of this formula, one built by analogy with a form of CaVO₃, in space group Cmmm.", "The V ions lie on a symmetry axis and, by a rough count from the net moment, may have their d level partly filled, and no run started from a Jahn–Teller distortion that alternates from ion to ion. So r²SCAN+U could have missed a gap that needs such a distortion, or an order of the orbitals or charges.", "The crystal comes out as a metal with its U, which suits insulators: a U favours moments, and an order of charges or orbitals that would open a gap can be missed."]}, "run_times": {"this_property": ["r²SCAN+U single point, 2 runs (5 atoms, spin-polarised): 4 s (500 k-points) and 5 s (432 k-points) on 4 vCPUs (AMD EPYC).", "r²SCAN+U ΔSCF core-level binding energy from a ground state and a core-hole run, 2 runs (spin-polarised): 19 s (20 atoms, 5×5×5 k-mesh) and 50 s (40 atoms, 54 k-points) on 16 vCPUs (AMD EPYC).", "r²SCAN single point (5 atoms, 432 k-points, spin-polarised): 6 s on 4 vCPUs (AMD EPYC).", "r²SCAN ΔSCF core-level binding energy from a ground state and a core-hole run (40 atoms, 54 k-points, spin-polarised): 51 s on 16 vCPUs (AMD EPYC).", "Together these used 33 vCPU-minutes."]}}